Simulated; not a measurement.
{"formula": "AgInSnBr6", "space_group": "P4_2nm", "property": "relaxed structure and formation energy", "method": {"name": "r²SCAN+rVV10", "program": "dft"}, "notes": ["A learned potential took the relaxation's first steps, and DFT finished it. No distortion of lower symmetry was looked for, except any that an order of spins or orbitals brings, so the crystal may be unstable against one.", "The values with spin–orbit coupling rest on a further run, with no atom moved. All the others leave it out.", "The hull is built from a list of measured and predicted phases of these elements, in the same method. Most of those were relaxed by a learned potential and then loosely by DFT, which in a few left the potential's cell as it was.", "In our tests the cohesive energies of 22 transition metals missed by 0.4 eV per atom on average, and a compound carries its elements' errors in proportion.", "A label such as Br1 counts that element's sites, in the structure's order.", "Our list of phases has no other structure of this formula, so none was compared.", "r²SCAN+rVV10 puts Cu's and Ag's filled d levels too high, so such a compound's gap is typically 1 to 2 eV too narrow, and can close."], "values": {"formation_energy_eV_per_atom": -0.772, "energy_above_hull_meV_per_atom": 50, "cohesive_energy_eV_per_atom": 2.79, "band_gap_eV": 1.74, "gap_is_direct": true, "least_direct_gap_eV": 1.74, "density_g_per_cm3": 4.86, "volume_Å3_per_atom": 31.15, "magnetic_order": "none", "formation_energy_with_spin_orbit_eV_per_atom": -0.765, "band_gap_with_spin_orbit_eV": 1.7, "least_direct_gap_with_spin_orbit_eV": 1.71, "dimensions_of_bonding": 3, "is_polar": true, "nearest_neighbours_Å": {"In–Br": 2.7, "Ag–Br": 2.81, "Sn–Br": 2.93}, "neighbours": {"Ag": "6 Br (2 at 2.81, 2 at 2.84 and 2 at 2.85 Å) [AgBr₆ octahedron, angles 79 to 94°]", "In": "6 Br at 2.70 Å [InBr₆ octahedron, angles 83 to 94°]", "Sn": "6 Br (2 at 2.93, 2 at 2.95 and 2 at 2.96 Å) [SnBr₆ octahedron, angles 81 to 96°]", "Br1": "1 In at 2.70 Å, 1 Ag at 2.81 Å and 1 Sn at 2.95 Å", "Br2": "1 In at 2.70 Å, 1 Ag at 2.85 Å and 1 Sn at 2.93 Å", "Br3": "1 In at 2.70 Å, 1 Ag at 2.84 Å and 1 Sn at 2.96 Å"}, "lowest_mixture_of_other_formulas": [{"formula": "InBr3", "space_group": "C2/m", "share_of_atoms": 0.444, "formation_energy_eV_per_atom": -1.007, "structure_is_from": "the Materials Project"}, {"formula": "SnBr2", "space_group": "Pnma", "share_of_atoms": 0.333, "formation_energy_eV_per_atom": -0.832, "structure_is_from": "the Materials Project"}, {"formula": "AgBr", "space_group": "Fm-3m", "share_of_atoms": 0.222, "formation_energy_eV_per_atom": -0.436, "structure_is_from": "the Materials Project"}], "energy_above_that_mixture_meV_per_atom": 50}, "structure": {"cell": {"a": 6.709, "c": 12.457}, "sites": [["Ag", "2a", 0, 0, 0], ["In", "2a", 0, 0, 0.3355], ["Sn", "2a", 0, 0, 0.6698], ["Br", "4c", 0.1895, 0.1895, 0.1736], ["Br", "4c", 0.1997, 0.1997, 0.4903], ["Br", "4c", 0.2158, 0.2158, 0.8418]], "relaxed_in": "r²SCAN+rVV10", "before_relaxation": {"source": "a calculated one from the Alexandria database", "space_group": "P4_2nm", "cell": {"a": 6.823, "c": 12.719}, "sites": [["Ag", "2a", 0, 0, 0], ["In", "2a", 0, 0, 0.3341], ["Sn", "2a", 0, 0, 0.6692], ["Br", "4c", 0.1882, 0.1882, 0.1728], ["Br", "4c", 0.1965, 0.1965, 0.4887], ["Br", "4c", 0.2131, 0.2131, 0.8396]]}}, "notes_on_the_results": {"notes": ["Through its 6 Br, Ag shares edges with 1 In and 1 Sn, and corners with 4 In and 4 Sn. Through its 6 Br, In shares edges with 1 Ag and 1 Sn, and corners with 4 Ag and 4 Sn. Through its 6 Br, Sn shares edges with 1 Ag and 1 In, and corners with 4 Ag and 4 In.", "The formation energy is relative to fcc Ag, fcc In, grey Sn and solid Br₂.", "No moments survive from a start with parallel spins.", "The band gap is direct, at a point near k = (0.28, 0.28, 0.07). The valence bands are as high at a point near k = (0.3, 0.24, 0.48), to within 0.01 eV. Here k is in the reciprocal axes of the conventional cell."], "on_the_method": {"known_error": "On compounds with a large volume per atom in our tests, it missed measured formation enthalpies by 0.06 eV per atom and volumes by 1.7% on average. Its competing phases and elements may have used any of our builds. Put on one zero, their energies agreed within 0.13 meV per atom in nine of ten, but about one magnetic run in fifty ended in another state."}}, "run_times": {"relaxation_and_ground_state": ["The learned potential PET-MAD, first guess at the structure, which DFT may not use (18 atoms): 14 s on 4 vCPUs (AMD EPYC).", "r²SCAN+rVV10 single point, 3 runs (18 atoms): from 23 s (18 k-points) to 46 s (64 k-points) on 4 vCPUs (Intel Xeon), summing to 1.7 min.", "r²SCAN+rVV10 relaxation (18 atoms, 16 k-points, 5 steps): 11 s on 16 vCPUs (Intel Xeon).", "r²SCAN+rVV10 single point with band energies, 3 runs (18 atoms, 16 k-points): from 6 s (bands at 13 k-points) to 17 s (bands at 33 k-points) on 16 vCPUs, summing to 33 s.", "r²SCAN+rVV10+SOC single point with band energies (18 atoms, 18 k-points, bands at 9 k-points): 40 s on 16 vCPUs (Intel Xeon).", "Together these used 30 vCPU-minutes."]}}